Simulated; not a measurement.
{"formula": "Fe2IrPd", "space_group": "P4/mmm", "property": "optical response and colour of a metal", "method": {"name": "r²SCAN", "program": "dft", "known_error": "In our tests on 21 metals, its reflectance near 633 nm missed the measured one by 4 percentage points in the median, but by 19 to 28 in copper, TiN and AuAl₂, and in an earlier test by 38 in VN."}, "notes": ["The spectrum is that of independent particles, without local fields or spin–orbit coupling. The free electrons' damping isn't calculated, but taken as 0.1 eV. The transitions between bands are smeared by 0.1 eV, and their lifetimes, which would smooth peaks and dips, are left out.", "A reflectance is a flat surface's at normal incidence, and the colour is that of its mirror reflection in daylight. They and ε are means over polarisations. The film is free-standing and has that mean ε, and the sunlight is AM1.5G. The sphere is far smaller than the wavelength, and a value for a range is a mean over photon energy. The dip is the lowest clear local minimum from 390 to 750 nm, and its place is only rough.", "These are the figures of the magnetic order that is given, and can change much with that order. The plasma energy and colour can be far off if the moments are false.", "The lowest plasmon is taken as the first energy at which ε₁ rises through zero with an ε₂ under 2, or under 5 if that zero is sharp. The strongest peak of energy loss can lie far higher. Over 8 eV ε₁ often grazes zero, so the plasmon can be many eV wide, and another zero could have counted. Its energy hasn't been tested against measurement.", "The remaining notes are on the crystal's structure and ground state.", "r²SCAN puts the magnetic metals Cr, Fe and Co too low in energy beside many of their compounds, so one that has been made can seem unstable, most of all where that element is among its competing phases.", "r²SCAN can give a metal moments that are too large, or that the real one lacks, and can choose the wrong order."], "values": {"unscreened_plasma_energy_of_free_electrons_eV": 4.09, "least_unscreened_plasma_energy_over_polarisations_eV": 3.25, "polarisation_of_plasmon_and_onset": "along c", "lowest_plasmon_eV": 22.42, "interband_onset_eV": null, "reflectance_percent": {"450 nm": 67, "550 nm": 67, "633 nm": 60, "650 nm": 60}, "permittivity_at_633_nm": {"ε1": 8.1, "ε2": 35}, "dip_in_reflectance": {"wavelength_nm": 630, "reflectance_percent": 60}, "interband_ε2": {"0.5 eV": 26, "0.75 eV": 33, "1 eV": 42, "1.25 eV": 52, "1.5 eV": 45, "2 eV": 37, "3 eV": 20, "5 eV": 6.6}, "colour_CIELAB": {"L*": 85, "a*": -3, "b*": -1, "C*": 3}, "sunlight_absorbed_by_an_opaque_piece_percent": 36, "daylight_through_a_10_nm_film_percent": 9, "width_of_hyperbolic_range_eV": 0.0, "absorption_of_a_small_sphere_in_water_um2_per_um3": {"400 to 700 nm": 8.6, "700 to 1350 nm": 2.8}, "mean_interband_ε2_from_800_to_2500_nm": 41}, "structure": {"cell": {"a": 2.793, "c": 6.956}, "sites": [["Fe", "2g", 0, 0, 0.2414], ["Ir", "1c", 0.5, 0.5, 0], ["Pd", "1d", 0.5, 0.5, 0.5]], "relaxed_in": "r²SCAN", "starting_structure": "a calculated one from the Alexandria database"}, "ground_state": {"method": "r²SCAN", "program": "dft", "energy_above_hull_meV_per_atom": 13, "magnetic_order": "antiferromagnetic"}, "notes_on_the_results": {"notes": ["The free electrons' plasma energy is 4.09 eV (3.2 across c and 5.4 along c). The plasmon is given for light polarised along c, where the crystal conducts best. That polarisation's ε₁ first rises through zero at 0.80 eV, but with an ε₂ of 35 that is too damped to count as a plasmon. The lowest zero that is sharp, or has little loss, is the plasmon at 22.42 eV.", "Up to 8 eV, the mean ε₂ of the transitions between bands has local peaks of 53 at 1.3 eV and 44 at 2.2 eV. For light polarised along c, the ε₂ of the transitions between bands is already over 1 at 0.3 eV, the lowest energy that is looked at, so no onset is given. A clear window, in which it stays under 1 just above the plasmon, is looked for only where the plasmon lies under 5 eV.", "The absorption of a small sphere of it in water has no strong, clear peak between 0.5 and 5 eV, but rises to 79 μm² per μm³ by 5 eV. The sphere's plasmon needs ε₁ near −3.5 and a small ε₂.", "From 0.45 eV to 0.80 eV, ε₁ is negative for one polarisation and positive for another, and that is the widest of several such stretches. But to count as hyperbolic it has to be larger in size than ε₂ in both, and no such range is 0.05 eV wide. Within that stretch it comes nearest at 0.64 eV, where ε is 28 + 37i across c and −25 + 31i along c."]}, "run_times": {"this_property": ["r²SCAN single point with independent-particle optics (8 atoms, 810 k-points, 405-point k-mesh for the optics, 143 bands, k·p interpolation between the k-points, spin-polarised): 2.9 min on 4 vCPUs (AMD EPYC)."]}}